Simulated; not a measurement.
{"film": "amorphous In–Ga–Zn oxide (In:Ga:Zn = 1:2:1)", "defect": "an oxygen vacancy", "method": "Plane-wave PAW DFT in VASP 6.6.1, with the potentials In_d, Ga_d_GW, Zn, O and H, at 450 eV, in a periodic amorphous cell of about 72 metal atoms, made self-consistent at the one k-point (¼, ¼, ¼). Each run begins with a rough one in PBEsol, which in a charged cell gives a BRMIX warning, as it starts from neutral atoms. Every run is a single point at a structure that r²SCAN relaxed in our DFT code, in a cell that a learned potential had quenched. A defect's structure is a minimum from a search about one site. It needn't be the lowest there, nor its charge the stable one. The cell has one defect for about 100 O, and a uniform background cancels any charge. Its O are matched to the perfect film's by the least movement, which also names any vacant site, and a distance from the defect is from the nearest of that site and its H. r²SCAN and LAK are meta-GGAs, and HSE06 is a screened hybrid. A hyperfine coupling, as ESR or ENDOR sees it, is between the cell's one unpaired electron and a nucleus, with the atoms at rest, scalar relativity and no spin–orbit coupling. It has an isotropic (Fermi contact) part and a dipolar one, and its principal values include both. The core's polarisation is included for O, and left out for the metals. The nuclear g-factors are 5.586 for ¹H, −0.758 for ¹⁷O, 1.231 for ¹¹⁵In, 1.344 for ⁶⁹Ga and 0.350 for ⁶⁷Zn, from PySCF's table. An atom's spin is that within its own sphere, so the atoms' spins add up to less than one, and H's small sphere holds only about 37% of a neutral H atom's. The spread is the share of the atoms over which the spin lies, by the participation ratio of their spins' sizes. The pattern's standard deviation is that in field of all the ESR lines together, resolved splittings included, from the couplings of all the cell's In, Ga and H, taken as those isotopes, over all directions, at a g of 2 and in a much greater field. It isn't one line's width, and where one nucleus gives most of it, ESR may see separate lines. In, Ga and Zn count as bonded to O within 2.65, 2.35 and 2.5 Å, and to H within 2.45, 2.2 and 2.25, and H to O within 1.3.", "film's_making": "The film is modelled by 8 cubic, periodic and stoichiometric cells of 171 atoms, with no surface and no hydrogen of their own. A learned potential cooled each from a melt, at 10 K/ps from 1,900 to 700 K, at no pressure. r²SCAN relaxed the cells to zero pressure, though a cube keeps a shear stress of about 1 GPa, and aged them: it put a vacancy (neutral, and +2) or a proton at each O, or a hydride beside each metal atom, relaxed, undid that and relaxed again, and kept any form that was over 0.04 eV lower with no O–O or metal–metal bond. A wider search can still find lower ones. A sputtered or ALD film isn't made so, and its structure may differ.", "known_errors": "Such a form is almost never the stable one, and many sites have none. Of about 2,100, 99% lay over the mean of the two neighbouring charges in HSE06, and a neutral H atom by 1.7 to 3.2 eV. In eight small radicals in r²SCAN, each element's largest principal values were on average within 3% of those of PySCF with all electrons. In another, whose spin lies in a p orbital of O, r²SCAN's isotropic part there was 50% too large, and HSE06's 4%. At a Zn with spin in its d shell, the core's term that is left out can exceed the isotropic coupling. In six defects' cells in r²SCAN, four k-points moved the largest isotropic coupling by at most 3%, though in three the gap closed, so a larger cell, which wasn't tried, might not hold the electron so. LAK's and HSE06's values are at r²SCAN's structure, and would differ at their own. No second code has repeated a film.", "lab_check": "Against the largest principal values at ten nuclei, of interstitial Zn in ZnSe, H in CaF₂, muonium in MgO and the radicals ZnH, GaO and InO, HSE06's median miss was 5%, with eight within 30%, which passes our bars of 15% and three quarters. r²SCAN's was 5%, and LAK's 6%. But the only Ga and In among them, in GaO and InO, were 46 and 68% too small in HSE06, 30 and 44% in r²SCAN, and 10 and 12% in LAK. We found no measured coupling of a vacancy, or in a film.", "series": "Hyperfine couplings: oxygen vacancies in amorphous In–Ga–Zn oxide (In:Ga:Zn = 1:2:1)", "cell": {"name": "cell 4, site 90", "atoms_with_no_defect": "In18 Ga36 Zn18 O99", "side_Å": 12.97, "film's_density_g/cm³": 5.66}, "charge": "+1", "metals_about_the_vacant_site_in_the_perfect_film": "GaZn3", "atoms_within_4_Å_of_the_defect_or_described_below,_by_their_numbers_in_this_cell,_xyz_in_Å": "the vacant site: 0.00 0.00 0.00; Zn 61: -0.75 1.57 -0.30; Zn 67: 1.08 0.15 1.49; Zn 59: 0.48 -1.52 -1.33; O 92: -1.19 -2.01 -0.60; O 74: -2.11 0.74 1.06; Ga 44: -2.47 -1.04 0.36; O 144: -1.34 1.18 -2.07; O 73: 0.93 -1.71 2.18; O 156: 0.27 1.43 2.65; O 132: 1.37 -0.57 -2.69; O 121: 2.92 -0.35 1.14; O 118: 1.33 -2.92 -0.08; In 3: -0.43 -3.18 1.30; O 142: -2.10 -2.04 1.90; O 72: -1.09 3.37 0.26; O 166: -3.42 -0.23 -1.06; Ga 23: 2.66 -2.20 1.17; In 9: -0.09 0.66 -3.61; In 6: -1.68 1.14 3.18; O 107: -1.36 -1.20 -3.48; O 88: 1.86 3.42 -0.62; In 11: 1.75 -2.48 3.95", "about_this_form": ["In r²SCAN this form's highest filled level lies over the conduction edge or within 0.6 eV of it, so in a larger cell the band may take its electrons."], "electrons": "one more than O²⁻, OH⁻, H⁻ and H₂ need", "spin's_spread": {"r²SCAN": 0.069, "LAK": 0.062, "HSE06": 0.052}, "atom_with_the_most_spin_in_its_sphere": {"r²SCAN": "Zn 67", "LAK": "Zn 67", "HSE06": "Zn 67"}, "nuclei,_which_are_any_H_and_the_atoms_with_the_most_spin_or_contact_density": [{"nucleus": "⁶⁷Zn of atom 67", "neighbours": "O at 1.90, 1.94 and 2.00 Å; nearest metal Ga at 2.85 Å", "from_the_defect_Å": 1.85, "in_the_perfect_film": "O at 1.91, 1.94, 1.97 and 1.99 Å; nearest metal Ga at 2.85 Å", "moved_from_there_Å": 0.15, "spin_in_s,_p_and_d": {"r²SCAN": "0.055 0.046 0.009", "LAK": "0.056 0.047 0.009", "HSE06": "0.060 0.048 0.008"}, "isotropic_coupling_MHz": {"r²SCAN": 254, "LAK": 247, "HSE06": 265}, "principal_values_MHz": {"r²SCAN": [244, 248, 271], "LAK": [235, 240, 265], "HSE06": [254, 258, 282]}}, {"nucleus": "⁶⁷Zn of atom 61", "neighbours": "O at 1.91, 1.92 and 2.09 Å; nearest metal Zn at 2.92 Å", "from_the_defect_Å": 1.76, "in_the_perfect_film": "O at 1.87, 1.93, 1.94 and 2.26 Å; nearest metal Ga at 2.78 Å", "moved_from_there_Å": 0.2, "spin_in_s,_p_and_d": {"r²SCAN": "0.046 0.042 0.004", "LAK": "0.046 0.044 0.005", "HSE06": "0.050 0.044 0.004"}, "isotropic_coupling_MHz": {"r²SCAN": 210, "LAK": 202, "HSE06": 219}, "principal_values_MHz": {"r²SCAN": [202, 204, 226], "LAK": [192, 194, 219], "HSE06": [210, 212, 235]}}, {"nucleus": "¹⁷O of atom 156", "neighbours_(and_how_many_O_each_metal_has)": "Ga at 1.81 Å (4 O), Zn at 1.90 Å (3 O), In at 2.04 Å (5 O)", "from_the_defect_Å": 3.02, "in_the_perfect_film": "Ga at 1.79 Å (4 O), Zn at 1.91 Å (4 O), In at 2.05 Å (5 O)", "moved_from_there_Å": 0.04, "spin_in_s,_p_and_d": {"r²SCAN": "0.007 0.028 0.000", "LAK": "0.007 0.031 0.000", "HSE06": "0.008 0.027 0.000"}, "isotropic_coupling_MHz": {"r²SCAN": -67.3, "LAK": -67.7, "HSE06": -68.8}, "principal_values_MHz": {"r²SCAN": [-61.5, -61.7, -78.7], "LAK": [-61.7, -62.0, -79.3], "HSE06": [-63.0, -63.3, -80.3]}}, {"nucleus": "¹⁷O of atom 74", "neighbours_(and_how_many_O_each_metal_has)": "Ga at 1.94 Å (5 O), Ga at 1.97 Å (4 O), Zn at 2.09 Å (3 O), In at 2.20 Å (5 O)", "from_the_defect_Å": 2.48, "in_the_perfect_film": "Ga at 1.89 Å (4 O), Ga at 1.93 Å (5 O), In at 2.12 Å (5 O), Zn at 2.26 Å (4 O)", "moved_from_there_Å": 0.23, "spin_in_s,_p_and_d": {"r²SCAN": "0.005 0.026 0.000", "LAK": "0.004 0.028 0.000", "HSE06": "0.005 0.025 0.000"}, "isotropic_coupling_MHz": {"r²SCAN": -42.0, "LAK": -42.1, "HSE06": -44.5}, "principal_values_MHz": {"r²SCAN": [-36.7, -36.9, -52.5], "LAK": [-36.9, -36.9, -52.7], "HSE06": [-39.2, -39.3, -55.0]}}, {"nucleus": "¹¹⁵In of atom 11", "neighbours": "O at 2.06, 2.09, 2.17, 2.19 and 2.24 Å; nearest metal Ga at 2.71 Å", "from_the_defect_Å": 4.98, "in_the_perfect_film": "O at 2.05, 2.07, 2.16, 2.20 and 2.21 Å; nearest metal Ga at 2.70 Å", "moved_from_there_Å": 0.07, "spin_in_s,_p_and_d": {"r²SCAN": "0.005 0.001 0.000", "LAK": "0.004 0.001 0.000", "HSE06": "0.004 0.001 0.000"}, "isotropic_coupling_MHz": {"r²SCAN": 147, "LAK": 120, "HSE06": 123}, "principal_values_MHz": {"r²SCAN": [146, 146, 150], "LAK": [118, 118, 123], "HSE06": [121, 122, 126]}}, {"nucleus": "¹¹⁵In of atom 6", "neighbours": "O at 2.04, 2.10, 2.15, 2.16 and 2.20 Å; nearest metal Ga at 3.01 Å", "from_the_defect_Å": 3.77, "in_the_perfect_film": "O at 2.05, 2.09, 2.12, 2.14 and 2.18 Å; nearest metal Ga at 3.01 Å", "moved_from_there_Å": 0.09, "spin_in_s,_p_and_d": {"r²SCAN": "0.004 0.000 0.000", "LAK": "0.003 -0.001 0.000", "HSE06": "0.003 0.000 0.000"}, "isotropic_coupling_MHz": {"r²SCAN": 114, "LAK": 85, "HSE06": 95}, "principal_values_MHz": {"r²SCAN": [113, 114, 115], "LAK": [84, 84, 86], "HSE06": [95, 95, 96]}}], "ESR_pattern's_standard_deviation_mT": {"whole": {"r²SCAN": 24.6, "LAK": 18.8, "HSE06": 19.4}, "without_the_nucleus_that_adds_most": {"r²SCAN": 19.4, "LAK": 14.2, "HSE06": 14.8}}, "run_times": ["r²SCAN single point with spin, and hyperfine couplings, in VASP (170 atoms): 1,638 s on 16 vCPUs (Intel Xeon).", "LAK single point with spin, and hyperfine couplings, in VASP (170 atoms): 1,416 s on 16 vCPUs (Intel Xeon).", "HSE06 single point with spin, and hyperfine couplings, in VASP (170 atoms): 3,142 s on 32 vCPUs (Intel Xeon)."]}